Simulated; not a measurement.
{"material": "amorphous SiO₂/largely crystalline HfO₂ with an oxide layer of 50% La and 50% Sm", "family": "dipole layers between amorphous silica and largely crystalline hafnia", "design": {"dopant": "La", "codopant": "Sm", "share": 50}, "added_cations_1e14_per_cm2": {"La": 3.63, "Sm": 3.63}, "method": "Learned potentials made this structure. NEP89 quenched the two films, and PET-MAD relaxed them, and then, with every mass set to 25 u, melted the middle of the stack at 5000 K, held it at 3200 K for 4.5 ps, cooled it to 1400 K in 9 ps and then to 100 K, and relaxed it. r²SCAN in our DFT code at 500 eV (PAW, Γ point, dipole correction) then relaxed it for up to 12 steps, towards 0.12 eV/Å. Atoms tagged 0 stayed where the potentials put them, and those tagged 2 moved as one body. The undoped stacks' and crystalline oxides' values were calculated beforehand in our DFT code, with the same PAW files. A threshold shift is the vacuum step of a blank, which is the same stack with a layer of HfO₂, less this stack's. The learned potential is poor for open 4f shells, so it melted Y in place of Sm, and only the DFT relaxation tells the two apart. There Sm is trivalent, with its 4f electrons held in the core, so their levels are left out of the gap.", "check_against_measurements": "This method missed its check: for six elements, differences between mean shifts were 0.32 V off, where 0.25 was allowed and predicting no change gives 0.44. That supports a large change's direction, and not its size. The other quantities are unchecked. No measured shift was compared for Sm.", "limits": "There is no silicon channel, gate metal or fixed charge, and the layer was put at the interface by hand. The potentials have no explicit long-range electrostatics. PET-MAD's energies favour large dipoles more than r²SCAN's do, so it probably exaggerates differences between layers. The slab's free faces can set its gap. The melt's height is fixed by an assumed volume for each oxide, which the added thickness mostly repeats.", "note": "This is one small glass. Its step scatters from glass to glass by 0.6 to 1.2 V, depending on the layer, so only the mean of many is a prediction. A state's shares are as our DFT code divides it among the atoms, and another division would give other shares.", "caution": "Some of these results are doubtful; see the notes after them.", "zero_of_the_shifts": "The blank only adds HfO₂ to HfO₂, which should shift nothing, yet its vacuum step lies 0.26 ± 0.05 V from that of the stack with no layer, for an unknown cause. So the zero of these shifts is unsure by about that much, and those from the blank were mostly more negative than the measured ones.", "threshold_shift_of_all_cells_V": {"mean": -0.546, "standard_error": 0.072, "cells": 128, "mean_from_the_stack_with_no_layer": -0.282}, "r2SCAN": {"vacuum_step_hafnia_less_silica_eV": -1.854, "slab_gap_eV": 3.902, "highest_filled_state_shares": {"Si": 0.02, "O": 0.95, "Hf": 0.0, "Sm": 0.02, "La": 0.01}, "lowest_empty_state_shares": {"Si": 0.0, "O": 0.4, "Hf": 0.6, "Sm": 0.0, "La": 0.0}, "threshold_shift_V": -0.012, "largest_force_left_eV_per_angstrom": 0.175, "dopants": {"La": {"effective_coordination_number": 5.15, "oxygen_bond_angstrom": 2.434, "share_of_its_oxygens_on_Si": 0.52, "share_of_its_oxygens_on_Hf": 0.48}, "Sm": {"effective_coordination_number": 5.51, "oxygen_bond_angstrom": 2.356, "share_of_its_oxygens_on_Si": 0.62, "share_of_its_oxygens_on_Hf": 0.31}}, "Si_O_Si_bridges": 40, "oxygens_on_one_Si": 16, "O_O_bonds": 0}, "structure_from_the_learned_potentials": {"cell_angstrom": [10.5, 10.5, 30.0], "elements": "Si O O O O Si O Si O O O O O O O O Si O O O O Si Si O Si Si Si Si O O O O O O O O O Si O O O Si Si O O O Si O Si Si Si Si O O Si O O O O O O O Si Si O O Si Si O Si O O O O O O O Hf O O O O O O Hf Hf Hf Hf Hf Hf Hf O O Hf Hf Hf Hf Hf Hf Hf Hf Hf Hf O O O O O Hf O O O Hf O O Hf O O O O O O O O O O O O O Hf O O Hf O O O O O Hf O O O O O Sm O Sm La O O O O La O Sm La O O O O La O O Sm", "tags": "00000110011001011111111110001000100000011011111001110100100101001111111022111212111212111222212111111221221221112122111222122212221122221112211211111111111111111111", "positions_angstrom": [[9.438, 1.567, 7.605], [3.667, 6.087, 7.764], [10.252, 8.343, 5.984], [7.912, 2.169, 7.758], [0.241, 3.894, 8.886], [5.732, 4.536, 13.74], [8.896, 10.418, 15.472], [0.986, 3.529, 7.513], [6.335, 0.138, 7.519], [5.223, 3.916, 10.586], [1.798, 4.422, 12.706], [3.45, 8.221, 9.288], [4.907, 9.695, 5.628], [2.59, 1.879, 12.809], [9.073, 8.654, 8.484], [1.404, 5.687, 10.314], [2.764, 3.352, 13.473], [7.975, 1.042, 13.134], [9.765, 4.799, 11.384], [5.641, 1.706, 12.051], [5.842, 0.732, 14.616], [5.1, 5.448, 11.01], [1.947, 0.578, 13.605], [3.668, 5.888, 11.593], [10.41, 5.109, 9.924], [6.342, 1.71, 7.875], [2.511, 9.424, 8.698], [1.383, 8.343, 6.188], [8.013, 8.012, 13.819], [2.467, 2.821, 7.635], [5.47, 8.047, 7.568], [5.261, 2.635, 7.058], [6.136, 5.504, 12.389], [9.355, 0.16, 6.824], [1.267, 4.969, 6.839], [10.402, 2.577, 6.749], [9.43, 6.233, 9.224], [3.481, 10.419, 6.039], [10.253, 1.352, 8.999], [1.881, 0.005, 9.722], [5.392, 6.464, 9.769], [2.72, 5.62, 6.518], [2.853, 1.904, 15.996], [7.722, 3.015, 11.116], [5.955, 1.767, 9.436], [0.57, 8.564, 14.442], [2.076, 5.776, 11.776], [7.583, 8.795, 6.239], [6.082, 9.27, 6.704], [6.48, 1.589, 13.444], [1.908, 8.252, 13.56], [9.434, 7.834, 9.802], [2.229, 6.995, 5.754], [10.137, 0.574, 11.418], [9.071, 9.065, 6.895], [2.196, 9.582, 5.469], [1.466, 7.082, 12.5], [1.453, 8.596, 7.794], [3.56, 4.339, 5.851], [8.568, 7.817, 11.15], [3.37, 10.364, 7.68], [0.13, 8.904, 10.212], [4.518, 7.212, 8.577], [3.714, 2.834, 6.538], [2.289, 9.682, 12.846], [0.385, 0.791, 13.816], [9.04, 1.418, 16.136], [6.22, 2.595, 10.793], [2.31, 3.117, 15.024], [0.271, 0.08, 10.043], [8.854, 5.512, 14.699], [3.457, 1.497, 5.608], [0.277, 9.819, 22.504], [3.782, 2.045, 22.713], [5.659, 8.272, 16.668], [4.151, 0.679, 19.078], [5.568, 9.056, 20.845], [7.28, 0.573, 24.093], [9.189, 0.714, 20.366], [7.276, 9.818, 22.506], [7.632, 1.993, 16.795], [0.209, 8.813, 18.824], [1.936, 8.584, 20.829], [5.528, 6.979, 24.524], [5.661, 7.381, 18.503], [3.78, 0.571, 24.092], [8.662, 2.122, 18.925], [7.405, 9.945, 20.382], [8.973, 7.341, 18.848], [2.028, 8.41, 22.989], [9.029, 3.163, 23.009], [9.027, 4.537, 24.478], [2.03, 1.723, 24.528], [3.336, 6.879, 16.096], [5.529, 8.409, 22.989], [0.228, 9.998, 20.472], [2.699, 2.073, 19.12], [7.22, 4.712, 20.443], [1.825, 7.458, 19.039], [3.918, 4.748, 20.437], [3.705, 9.752, 20.365], [7.278, 5.829, 24.103], [3.778, 5.83, 24.103], [1.895, 0.575, 20.271], [9.028, 6.978, 24.524], [5.527, 9.784, 24.456], [3.928, 3.629, 18.808], [2.026, 4.537, 24.477], [5.53, 3.161, 23.009], [8.97, 3.372, 20.843], [0.249, 6.146, 18.635], [5.555, 5.986, 20.142], [0.278, 5.829, 24.102], [5.54, 3.521, 20.989], [3.776, 4.569, 22.524], [0.279, 0.573, 24.092], [8.916, 5.883, 20.322], [9.054, 8.622, 20.821], [9.308, 7.694, 16.855], [0.277, 4.571, 22.522], [5.528, 4.538, 24.477], [7.279, 4.571, 22.523], [2.043, 3.336, 20.732], [0.279, 2.048, 22.713], [9.031, 9.782, 24.457], [2.027, 6.979, 24.522], [2.006, 5.55, 15.94], [3.779, 7.293, 22.707], [0.278, 7.292, 22.705], [9.029, 8.408, 22.989], [9.784, 0.943, 17.568], [10.323, 3.491, 18.629], [2.03, 3.162, 23.009], [9.03, 1.721, 24.53], [7.278, 7.292, 22.706], [7.28, 2.047, 22.714], [7.334, 8.642, 18.863], [6.989, 0.866, 19.112], [0.183, 4.649, 20.185], [5.531, 1.722, 24.531], [2.03, 9.784, 24.457], [2.088, 8.059, 17.094], [2.201, 5.84, 20.19], [3.774, 9.818, 22.504], [0.169, 9.334, 16.499], [5.811, 5.444, 15.07], [7.538, 7.085, 15.661], [10.458, 4.703, 16.239], [6.689, 3.228, 13.908], [9.721, 2.644, 15.347], [2.643, 0.526, 15.132], [4.246, 3.962, 13.491], [5.72, 3.961, 17.128], [1.926, 1.876, 17.32], [9.257, 9.743, 13.257], [9.56, 2.604, 12.484], [3.226, 7.735, 14.324], [3.797, 8.208, 19.085], [7.289, 3.639, 18.8], [4.384, 2.12, 16.466], [5.926, 0.218, 16.786], [7.351, 6.241, 17.985], [4.497, 5.995, 17.544], [8.412, 6.233, 12.611]]}, "structure_after_r2SCAN": {"cell_angstrom": [10.5, 10.5, 30.0], "elements": "Si O O O O Si O Si O O O O O O O O Si O O O O Si Si O Si Si Si Si O O O O O O O O O Si O O O Si Si O O O Si O Si Si Si Si O O Si O O O O O O O Si Si O O Si Si O Si O O O O O O O Hf O O O O O O Hf Hf Hf Hf Hf Hf Hf O O Hf Hf Hf Hf Hf Hf Hf Hf Hf Hf O O O O O Hf O O O Hf O O Hf O O O O O O O O O O O O O Hf O O Hf O O O O O Hf O O O O O Sm O Sm La O O O O La O Sm La O O O O La O O Sm", "tags": "00000110011001011111111110001000100000011011111001110100100101001111111022111212111212111222212111111221221221112122111222122212221122221112211211111111111111111111", "positions_angstrom": [[9.438, 1.567, 7.605], [3.667, 6.087, 7.764], [10.252, 8.343, 5.984], [7.912, 2.169, 7.758], [0.241, 3.894, 8.886], [5.416, 4.434, 13.71], [8.28, 10.662, 15.398], [0.986, 3.529, 7.513], [6.335, 0.138, 7.519], [4.927, 3.966, 10.455], [1.573, 4.519, 12.734], [3.45, 8.221, 9.288], [4.907, 9.695, 5.628], [2.016, 1.929, 12.755], [9.073, 8.654, 8.484], [1.356, 5.674, 10.254], [2.44, 3.348, 13.439], [7.675, 1.02, 12.844], [9.716, 4.705, 11.324], [5.344, 1.791, 11.901], [5.526, 0.656, 14.356], [4.882, 5.467, 10.997], [1.552, 0.551, 13.552], [3.494, 5.961, 11.615], [10.379, 5.082, 9.901], [6.342, 1.71, 7.875], [2.511, 9.424, 8.698], [1.383, 8.343, 6.188], [7.558, 7.963, 13.638], [2.467, 2.821, 7.635], [5.47, 8.047, 7.568], [5.261, 2.635, 7.058], [5.837, 5.43, 12.403], [9.355, 0.16, 6.824], [1.267, 4.969, 6.839], [10.402, 2.577, 6.749], [9.43, 6.233, 9.224], [3.481, 10.419, 6.039], [10.253, 1.352, 8.999], [1.888, 0.009, 9.726], [5.338, 6.489, 9.816], [2.72, 5.62, 6.518], [2.578, 1.834, 15.907], [7.418, 3.313, 11.19], [5.965, 1.819, 9.424], [0.192, 8.452, 14.287], [1.907, 5.814, 11.751], [7.583, 8.795, 6.239], [6.082, 9.27, 6.704], [6.2, 1.575, 13.26], [1.573, 8.255, 13.451], [9.45, 7.843, 9.796], [2.229, 6.995, 5.754], [10.156, 0.655, 11.424], [9.071, 9.065, 6.895], [2.196, 9.582, 5.469], [1.197, 7.11, 12.359], [1.453, 8.596, 7.794], [3.56, 4.339, 5.851], [8.57, 7.848, 11.146], [3.37, 10.364, 7.68], [0.1, 8.951, 10.235], [4.518, 7.212, 8.577], [3.714, 2.834, 6.538], [1.896, 9.701, 12.734], [0.019, 0.595, 14.015], [8.616, 1.678, 15.955], [5.998, 2.736, 10.736], [2.037, 3.112, 15.002], [0.29, 0.116, 10.053], [8.643, 5.569, 14.61], [3.457, 1.497, 5.608], [-0.151, 10.138, 22.277], [3.353, 2.364, 22.485], [5.144, 8.281, 16.516], [3.704, 1.139, 19.134], [5.148, 9.31, 20.577], [6.852, 0.892, 23.866], [8.761, 1.006, 20.157], [6.848, 10.137, 22.279], [7.253, 2.336, 16.596], [-0.159, 9.1, 18.607], [1.495, 8.872, 20.624], [5.1, 7.298, 24.297], [5.219, 7.694, 18.527], [3.351, 0.89, 23.864], [8.286, 2.445, 18.751], [6.959, 10.29, 20.136], [8.585, 7.657, 18.724], [1.6, 8.729, 22.762], [8.6, 3.482, 22.781], [8.598, 4.856, 24.25], [1.601, 2.042, 24.301], [3.14, 7.098, 16.047], [5.1, 8.728, 22.761], [-0.214, 10.271, 20.254], [2.13, 2.355, 18.993], [6.857, 5.132, 20.184], [1.417, 7.733, 18.83], [3.527, 5.054, 20.198], [3.253, 10.09, 20.187], [6.849, 6.148, 23.876], [3.349, 6.149, 23.875], [1.413, 0.872, 20.167], [8.599, 7.297, 24.296], [5.098, 10.103, 24.228], [3.368, 3.86, 18.605], [1.598, 4.856, 24.25], [5.101, 3.48, 22.782], [8.567, 3.682, 20.608], [-0.178, 6.417, 18.433], [5.11, 6.375, 20.172], [-0.15, 6.148, 23.874], [5.142, 3.854, 20.726], [3.348, 4.888, 22.296], [-0.149, 0.892, 23.864], [8.618, 6.212, 20.254], [8.594, 8.929, 20.576], [8.817, 7.983, 16.732], [-0.151, 4.89, 22.295], [5.1, 4.856, 24.25], [6.85, 4.89, 22.295], [1.599, 3.652, 20.598], [-0.15, 2.367, 22.486], [8.603, 10.101, 24.229], [1.599, 7.298, 24.295], [1.92, 5.616, 15.889], [3.35, 7.612, 22.48], [-0.151, 7.611, 22.478], [8.6, 8.727, 22.762], [9.386, 1.262, 17.374], [10.13, 3.689, 18.483], [1.602, 3.48, 22.781], [8.601, 2.04, 24.303], [6.85, 7.611, 22.478], [6.852, 2.366, 22.487], [6.898, 9.05, 18.563], [6.575, 1.233, 18.902], [-0.173, 4.96, 20.018], [5.103, 2.041, 24.304], [1.601, 10.103, 24.23], [1.712, 8.196, 16.881], [1.78, 6.139, 20.011], [3.345, 10.137, 22.276], [-0.172, 9.632, 16.238], [5.427, 5.343, 15.045], [7.146, 7.088, 15.541], [10.356, 4.819, 16.087], [6.416, 3.162, 13.847], [9.385, 2.776, 15.056], [2.395, 0.504, 14.98], [3.97, 3.804, 13.383], [5.22, 3.963, 17.087], [1.58, 1.747, 17.165], [8.911, 9.604, 12.964], [9.34, 2.602, 12.483], [2.907, 7.801, 14.218], [3.347, 8.608, 18.85], [6.96, 3.973, 18.595], [4.109, 2.033, 16.354], [5.84, 0.215, 16.495], [6.934, 6.51, 18.249], [4.114, 6.189, 17.686], [8.156, 6.067, 12.46]]}, "notes_on_the_results": {"known_limit": "Where our DFT code holds a lanthanide's 4f shell in the core, it uses pslibrary's PAW files with an added f projector. That projector was set by agreement with VASP, so a repeat in VASP isn't wholly independent. "}, "run_times": ["melt and quench of 2 cells with the learned potential PET-MAD, 64 runs (164 atoms): 2,513 to 6,662 s each on 4 vCPUs (AMD EPYC, Intel Xeon).", "r²SCAN relaxation in our DFT code, 128 runs (164 atoms): 166 to 1,082 s each on 16 vCPUs (AMD EPYC, Intel Xeon).", "HSE06 single point in our DFT code, 4 runs (164 atoms): 564 to 1,004 s each on 16 vCPUs (AMD EPYC, Intel Xeon)."]}